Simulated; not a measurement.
{"formula": "CoRh2IrO8", "space_group": "P2/m", "property": "plasma frequency and Fermi velocity", "method": {"name": "r²SCAN+U (U = 2.3 eV on Co)", "program": "The DFT code and BoltzTraP2 26.3.1", "known_error": "In our tests on 28 metals, its plasma frequencies missed the measured ones by 13% in the median and were mostly too high, most of all in the magnets Fe and FeSn, at 1.7 and 2.6 times the measured."}, "notes": ["BoltzTraP2 interpolated the bands from 488 irreducible k-points. The sums over the Fermi surface are at 300 K, without spin–orbit coupling. The plasma frequency is Drude's, unscreened. All electrons are taken to have one mean free path λ, which isn't calculated. Correlations that make electrons heavier are left out.", "These figures depend on the U, and this method can leave a real Mott insulator metallic.", "These are the figures of the magnetic order that is given, and can change much with that order.", "The remaining notes are on the crystal's structure and ground state.", "r²SCAN+U can choose the wrong magnetic order, or give one to a crystal that really has none."], "caution": "The crystal's structure or ground state is in some doubt; see the notes after the results.", "structure": {"cell": {"a": 4.442, "b": 6.079, "c": 4.457, "beta": 90.07}, "sites": [["Co", "1a", 0, 0, 0], ["Rh", "2l", 0.5, 0.2452, 0.5], ["Ir", "1b", 0, 0.5, 0], ["O", "2m", 0.298, 0, 0.6964], ["O", "2n", 0.3006, 0.5, 0.6958], ["O", "4o", 0.1913, 0.2446, 0.1877]], "relaxed_in": "r²SCAN+U (U = 2.3 eV on Co)", "starting_structure": "a calculated one from the Alexandria database"}, "values": {"plasma_frequency_eV": 2.19, "rms_fermi_velocity_1e5_m_per_s": 2.12, "resistivity_times_mean_free_path_1e-16_ohm_m2": 23.4, "lowest_plasma_frequency_eV": 1.76, "highest_plasma_frequency_eV": 2.77, "resistivity_times_mean_free_path_along_best_axis_1e-16_ohm_m2": 16.3, "resistivity_times_mean_free_path_along_worst_axis_1e-16_ohm_m2": 33.4, "spin_polarisation_of_current_percent": -29}, "ground_state": {"method": "r²SCAN+U", "program": "dft", "energy_above_hull_meV_per_atom": 14, "magnetic_order": "ferrimagnetic"}, "notes_on_the_results": {"notes": ["The plasma frequency is 2.77 eV along [101], 1.90 along b and 1.76 along [10−1], with a root mean square of 2.19.", "The resistivity times λ is 16.3 × 10⁻¹⁶ Ω m² along [101], 27.3 along b and 33.4 along [10−1], with a harmonic mean of 23.4.", "The mean plasma frequency is 1.31 eV for the majority spin and 1.76 eV for the minority spin, which add in squares. In these sums the two spins have 0.15 and 0.26 states per eV and atom, with root-mean-square velocities of 2.10 and 2.13 × 10⁵ m/s. With one relaxation time, the current's spin polarisation is 29%, in favour of the minority spin.", "The remaining notes are on the crystal's structure and ground state.", "The crystal's structure is within 0.1 Å of space group Cmmm.", "The crystal's relaxation began in space group Cmmm with 12 atoms in the primitive cell, and didn't keep that symmetry.", "The crystal comes out as a metal with its U, which suits insulators: a U favours moments, and an order of charges or orbitals that would open a gap can be missed."]}, "run_times": {"this_property": ["r²SCAN+U single point with band energies, 3 runs (12 atoms, 756 k-points, spin-polarised): from 32 s (bands at 320 k-points) to 36 s (bands at 488 k-points) on 16 vCPUs (AMD EPYC), summing to 1.7 min.", "BoltzTraP2, band interpolation and Boltzmann transport, 2 runs (12 atoms): 5 s (8 bands, 193 irreducible k-points) and 6 s (9 bands, 488 irreducible k-points) on 4 vCPUs (AMD EPYC).", "Together these used 28 vCPU-minutes."]}}